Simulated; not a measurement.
{"formula": "In9Ga2Sn", "space_group": "P4/mmm", "property": "optical response and colour of a metal", "method": {"name": "r²SCAN", "program": "dft", "known_error": "In our tests on 21 metals, its reflectance near 633 nm missed the measured one by 4 percentage points in the median, but by 19 to 28 in copper, TiN and AuAl₂, and in an earlier test by 38 in VN."}, "notes": ["The spectrum is that of independent particles, without local fields or spin–orbit coupling. The free electrons' damping isn't calculated, but taken as 0.1 eV. The transitions between bands are smeared by 0.1 eV, and their lifetimes, which would smooth peaks and dips, are left out.", "A reflectance is a flat surface's at normal incidence, and the colour is that of its mirror reflection in daylight. They and ε are means over polarisations. The film is free-standing and has that mean ε, and the sunlight is AM1.5G. The sphere is far smaller than the wavelength, and a value for a range is a mean over photon energy.", "The lowest plasmon is taken as the first energy at which ε₁ rises through zero with an ε₂ under 2, or under 5 if that zero is sharp. The strongest peak of energy loss can lie far higher. Over 8 eV ε₁ often grazes zero, so the plasmon can be many eV wide, and another zero could have counted. Its energy hasn't been tested against measurement.", "The remaining notes are on the crystal's structure and ground state.", "r²SCAN puts grey tin, the reference for Sn, about 0.1 eV per atom too far below white tin, the metal (against the real difference in Mehl et al., arXiv:2010.07168). So a metal's formation energy can be about 0.1 eV too high for each Sn atom, as our fit to measured intermetallics also finds, with a wide scatter. That changes its energy above the hull only where elemental Sn is a competing phase."], "structure": {"cell": {"a": 4.519, "c": 14.726}, "sites": [["In", "1a", 0, 0, 0], ["In", "2e", 0, 0.5, 0.5], ["In", "2g", 0, 0, 0.3381], ["In", "4i", 0, 0.5, 0.176], ["Ga", "2h", 0.5, 0.5, 0.3406], ["Sn", "1c", 0.5, 0.5, 0]], "relaxed_in": "r²SCAN", "starting_structure": "a calculated one from the Alexandria database"}, "values": {"unscreened_plasma_energy_of_free_electrons_eV": 9.02, "least_unscreened_plasma_energy_over_polarisations_eV": 8.71, "polarisation_of_plasmon_and_onset": "none, as they are those of the mean ε", "lowest_plasmon_eV": 11.56, "interband_onset_eV": null, "reflectance_percent": {"450 nm": 89, "550 nm": 89, "633 nm": 89, "650 nm": 89}, "permittivity_at_633_nm": {"ε1": -44, "ε2": 19}, "interband_ε2": {"0.5 eV": 171, "0.75 eV": 69, "1 eV": 38, "1.25 eV": 35, "1.5 eV": 37, "2 eV": 17, "3 eV": 5.0, "5 eV": 1.0}, "plasmonic_quality_−ε1/ε2_at_633_nm": 2.3, "colour_CIELAB": {"L*": 96, "a*": 0, "b*": 0, "C*": 0}, "sunlight_absorbed_by_an_opaque_piece_percent": 10, "daylight_through_a_10_nm_film_percent": 13, "width_of_hyperbolic_range_eV": 0.0, "absorption_of_a_small_sphere_in_water_um2_per_um3": {"400 to 700 nm": 3.6, "700 to 1350 nm": 1.1}, "mean_interband_ε2_from_800_to_2500_nm": 59}, "ground_state": {"method": "r²SCAN", "program": "dft", "energy_above_hull_meV_per_atom": 75, "magnetic_order": "none"}, "notes_on_the_results": {"notes": ["The free electrons' plasma energy is 9.02 eV (9.2 across c and 8.7 along c). With the transitions between bands, the lowest plasmon lies at 11.56 eV, where the mean ε₁ rises through zero and ε₂, with the free electrons' part, is 0.07.", "The mean ε₂ of the transitions between bands is already over 1 at 0.3 eV, the lowest energy that is looked at, so no onset is given. A clear window, in which it stays under 1 just above the plasmon, is looked for only where the plasmon lies under 5 eV.", "The absorption of a small sphere of it in water has no strong, clear peak between 0.5 and 5 eV, but rises to 59 μm² per μm³ by 5 eV. The sphere's plasmon needs ε₁ near −3.5 and a small ε₂.", "The remaining notes are on the crystal's structure and ground state.", "The crystal's relaxation began in space group P2/m with 12 atoms in the primitive cell, and ended within 0.03 Å of the higher symmetry of space group P4/mmm."]}, "run_times": {"this_property": ["r²SCAN single point with independent-particle optics (12 atoms, 196 k-points, 98-point k-mesh for the optics, 166 bands, k·p interpolation between the k-points): 1.9 min on 16 vCPUs (Intel Xeon)."]}}